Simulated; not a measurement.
{"formula": "BaZnAlSi2", "space_group": "I-4m2", "property": "relaxed structure and formation energy", "method": {"name": "r²SCAN", "program": "dft", "known_error": "On alloys and other crystals with few anions or none in our tests, it missed measured formation enthalpies by 0.05 eV per atom and volumes by 1.5% on average. Its competing phases and elements may have used any of our builds. Put on one zero, their energies agreed within 0.13 meV per atom in nine of ten, but about one magnetic run in fifty ended in another state."}, "notes": ["A learned potential took the relaxation's first steps, and DFT finished it. No distortion of lower symmetry was looked for, except any that an order of spins or orbitals brings, so the crystal may be unstable against one.", "The hull is built from a list of measured and predicted phases of these elements, in the same method. Most of those were relaxed by a learned potential and then loosely by DFT, which in a few left the potential's cell as it was.", "The states at the Fermi level are averaged over about 0.1 eV.", "The formation energy is relative to bcc Ba, hcp Zn, fcc Al and diamond Si.", "Our list of phases has no other structure of this formula, so none was compared."], "values": {"formation_energy_eV_per_atom": -0.288, "energy_above_hull_meV_per_atom": 73, "cohesive_energy_eV_per_atom": 3.58, "band_gap_eV": 0.0, "states_at_fermi_level_per_eV_per_atom": 0.39, "unenhanced_sommerfeld_coefficient_mJ_per_K2_per_mol_of_atoms": 0.91, "density_g_per_cm3": 4.54, "volume_Å3_per_atom": 20.93, "magnetic_order": "none", "dimensions_of_bonding": 3, "is_polar": false, "nearest_neighbours_Å": {"Si–Si": 2.52, "Al–Si": 2.61, "Zn–Si": 2.61, "Ba–Zn": 3.41}, "neighbours": {"Ba": "4 Zn at 3.41 Å, 4 Al at 3.41 Å and 8 Si at 3.44 Å [2 more Si at 3.83 Å]", "Zn": "4 Si at 2.61 Å, 4 Al at 3.21 Å and 4 Ba at 3.41 Å", "Al": "4 Si at 2.61 Å, 4 Zn at 3.21 Å and 4 Ba at 3.41 Å", "Si": "1 Si at 2.52 Å, 2 Zn at 2.61 Å, 2 Al at 2.61 Å and 4 Ba at 3.44 Å [1 more Ba at 3.83 Å]"}, "lowest_mixture_of_other_formulas": [{"formula": "BaAl2Si2", "space_group": "Pnma", "share_of_atoms": 0.5, "formation_energy_eV_per_atom": -0.369, "structure_is_from": "the Materials Project"}, {"formula": "BaZn2Si2", "space_group": "I4/mmm", "share_of_atoms": 0.5, "formation_energy_eV_per_atom": -0.352, "structure_is_from": "the Materials Project"}], "energy_above_that_mixture_meV_per_atom": 73}, "structure": {"cell": {"a": 4.534, "c": 10.179}, "sites": [["Ba", "2a", 0, 0, 0], ["Zn", "2c", 0, 0.5, 0.25], ["Al", "2d", 0, 0.5, 0.75], ["Si", "4e", 0, 0, 0.3762]], "relaxed_in": "r²SCAN", "before_relaxation": {"source": "a calculated one from the Alexandria database", "space_group": "I-4m2", "cell": {"a": 4.516, "c": 10.432}, "sites": [["Ba", "2a", 0, 0, 0], ["Zn", "2c", 0, 0.5, 0.25], ["Al", "2d", 0, 0.5, 0.75], ["Si", "4e", 0, 0, 0.3772]]}}, "notes_on_the_results": {"notes": ["No moments survive from a start with parallel spins."]}, "run_times": {"relaxation_and_ground_state": ["The learned potential PET-MAD, first guess at the structure, which DFT may not use (5 atoms): 11 s on 4 vCPUs (AMD EPYC).", "r²SCAN single point, 4 runs (5 atoms): from 7 s (400 k-points, light settings) to 12 s (864 k-points) on 4 vCPUs (AMD EPYC), summing to 36 s.", "r²SCAN relaxation (5 atoms, 400 k-points, 7 steps): 17 s on 4 vCPUs (AMD EPYC).", "r²SCAN single point with band energies (5 atoms, 432 k-points, bands at 199 k-points): 20 s on 4 vCPUs (AMD EPYC).", "Together these used 5.6 vCPU-minutes."]}}